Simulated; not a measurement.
{"material": "amorphous Ti₀.₇Sn₀.₃O₂ on 4H-SiC", "family": "amorphous insulators on GaN and silicon carbide", "design": {"channel": "4H-SiC", "host": "Ti", "guest": "Sn", "share": 0.3, "nitrogen": 0}, "what": "one cell of amorphous Ti₀.₇Sn₀.₃O₂", "formula": "Sn11Ti25O72", "method": "Quenched from the melt with the learned potential PET-MAD, which also gave the vibrations, and relaxed with its cell in r²SCAN (our DFT code). The gap with vibrations is from one snapshot, so its difference from the gap at rest is noisy. A gap is at Γ. It passes over one filled level for every 20 anions, and up to as many empty ones that are spread over fewer than ten atoms. Our DFT code is version 0.2.0, and VASP is version 6.6.1, in our patched build r10. PET-MAD gives forces in two ways, as the gradient of its energy and by a quicker direct prediction, which needn't agree with it. This cell was quenched with the gradient, and the glasses in the method's own check against measurements with the direct forces. The optical permittivity is from r²SCAN in VASP.", "check_against_measurements": {"summary": "Barriers for holes were compared with 18 photoemission values from three groups, mostly of simple oxides on GaN. A change of insulator within one group's values was 0.63 eV off, against 1.03 eV for predicting no change, but among the metal oxides alone it was hardly better than predicting no change. Barriers for electrons failed the same check (1.6 eV off, no better than no change), and oxynitrides, the interface's own dipole and the other properties are unchecked.", "properties": {"barrier for holes": {"bar": "missed, with an error in a change of 0.63 eV, where 0.5 was allowed and predicting no change gives 1.03", "least_change_taken_as_resolved": "0.65 eV"}}, "failed": {"barrier for electrons": "an error in a change of 1.63 eV, against a bar of 0.50 and 1.60 for predicting no change"}}, "known_limit": "Against 12 measured cases on GaN and SiC, ten of this method's conduction edges were within about 0.8 eV, as often high as low. MgO's was about 3 eV too low, and that of an oxide of Al and Ti 1.5 eV too high. So a change in the barrier for electrons between insulators was no better than predicting none.", "caveats": ["By our own rule, a cell is partly crystallised if its cations' strongest Bragg peak is over half a perfect crystal's. Glassy ones have 0.15 to 0.4 of it, and some lie between.", "The hybrid's gaps of these glasses can miss those of real films by about 2 eV either way. Silica's is 9.9 eV against a measured 8.9 (Afanas'ev and Stesmans, 2000), and MgO's barriers on GaN are 2.3 eV for holes and 0.1 for electrons, against a measured 1.2 and 2.8 (Supardan and colleagues, 2019)."], "quench_ps": 13.8, "partly_crystallised": false, "density_g_cm3": 3.858, "optical_permittivity_zz": 4.035, "gap_ev": {"r2scan": 3.328, "hse06": 4.485, "dielectric_dependent_pbe0": 5.224, "dielectric_dependent_pbe0_with_vibrations": 4.918}, "cations": {"Sn": {"anions_around": 5.364, "median_bond_angstrom": 2.033}, "Ti": {"anions_around": 4.92, "median_bond_angstrom": 1.86}}, "largest_force_left_ev_angstrom": 0.053, "structure_from_learned_potential": {"lattice_angstrom": [[11.632, 0.0, 0.0], [0.0, 11.632, 0.0], [0.0, 0.0, 11.632]], "sites_fractional": [["O", 0.6109, 0.4272, 0.9356], ["O", 0.5437, 0.0468, 0.4335], ["O", 0.7142, 0.4847, 0.5185], ["O", 0.0447, 0.006, 0.3805], ["O", 0.9523, 0.766, 0.2637], ["O", 0.1399, 0.556, 0.655], ["Ti", 0.4441, 0.1575, 0.913], ["Ti", 0.3666, 0.2512, 0.414], ["Ti", 0.8207, 0.4545, 0.2202], ["O", 0.166, 0.1917, 0.9354], ["Ti", 0.0817, 0.5369, 0.0642], ["O", 0.3418, 0.5109, 0.3067], ["O", 0.8144, 0.376, 0.8396], ["Ti", 0.8974, 0.3536, 0.6865], ["Ti", 0.052, 0.6731, 0.3357], ["O", 0.7895, 0.2308, 0.6745], ["Sn", 0.519, 0.4798, 0.3017], ["O", 0.9163, 0.1134, 0.2194], ["O", 0.5907, 0.1981, 0.8767], ["O", 0.8083, 0.3697, 0.0868], ["Sn", 0.8239, 0.6139, 0.4991], ["Sn", 0.173, 0.2308, 0.7684], ["Ti", 0.6035, 0.0244, 0.2929], ["O", 0.3125, 0.5971, 0.0031], ["O", 0.934, 0.5394, 0.121], ["O", 0.3045, 0.7923, 0.1134], ["Ti", 0.0529, 0.0346, 0.2259], ["O", 0.1491, 0.0842, 0.6915], ["O", 0.6927, 0.9757, 0.6358], ["O", 0.7226, 0.9254, 0.2832], ["Sn", 0.8787, 0.6831, 0.7572], ["O", 0.3605, 0.8896, 0.4252], ["O", 0.39, 0.9747, 0.6645], ["O", 0.4167, 0.7332, 0.2874], ["Ti", 0.2436, 0.4858, 0.5643], ["O", 0.7899, 0.7406, 0.6151], ["Sn", 0.1915, 0.9441, 0.4325], ["O", 0.9595, 0.3416, 0.5397], ["O", 0.4777, 0.9772, 0.2077], ["Sn", 0.124, 0.7158, 0.5963], ["O", 0.9872, 0.6853, 0.4918], ["O", 0.3563, 0.2115, 0.7916], ["O", 0.1447, 0.1333, 0.1337], ["Ti", 0.8085, 0.1784, 0.3047], ["Ti", 0.7162, 0.7122, 0.9594], ["Sn", 0.3286, 0.6275, 0.1772], ["Sn", 0.4744, 0.53, 0.9613], ["O", 0.7491, 0.7017, 0.369], ["O", 0.7478, 0.7504, 0.1064], ["O", 0.5701, 0.6685, 0.9494], ["Ti", 0.0458, 0.9684, 0.711], ["O", 0.4951, 0.3251, 0.3632], ["Ti", 0.8737, 0.4506, 0.9706], ["Ti", 0.9885, 0.4015, 0.4049], ["O", 0.5507, 0.8111, 0.5396], ["O", 0.0741, 0.3251, 0.3031], ["O", 0.1586, 0.7695, 0.3852], ["O", 0.552, 0.8485, 0.78], ["O", 0.4314, 0.2101, 0.5617], ["O", 0.1527, 0.5928, 0.2147], ["O", 0.9288, 0.0141, 0.624], ["O", 0.5222, 0.5823, 0.4429], ["Ti", 0.5775, 0.5125, 0.5921], ["Sn", 0.1021, 0.0332, 0.9791], ["O", 0.7938, 0.119, 0.4462], ["O", 0.9114, 0.536, 0.3521], ["O", 0.0946, 0.6711, 0.987], ["O", 0.8877, 0.5344, 0.667], ["O", 0.0331, 0.9389, 0.1046], ["O", 0.1914, 0.4052, 0.1164], ["O", 0.6797, 0.4952, 0.2489], ["Sn", 0.2359, 0.7577, 0.9538], ["Ti", 0.4228, 0.0525, 0.5347], ["O", 0.849, 0.3328, 0.3209], ["O", 0.1548, 0.8846, 0.5925], ["O", 0.125, 0.5043, 0.4222], ["O", 0.8277, 0.5993, 0.9133], ["O", 0.2633, 0.3557, 0.4514], ["O", 0.4326, 0.0059, 0.9168], ["O", 0.2426, 0.3567, 0.6738], ["Ti", 0.2055, 0.4139, 0.2946], ["O", 0.2937, 0.0949, 0.447], ["O", 0.3354, 0.7598, 0.8175], ["Ti", 0.7942, 0.0876, 0.5995], ["O", 0.6678, 0.1564, 0.2407], ["Ti", 0.7945, 0.7888, 0.2539], ["O", 0.0237, 0.7747, 0.7325], ["O", 0.2275, 0.9649, 0.2562], ["O", 0.405, 0.4698, 0.5996], ["O", 0.4753, 0.5306, 0.1376], ["O", 0.766, 0.7932, 0.8326], ["Ti", 0.3581, 0.8873, 0.2412], ["Ti", 0.2435, 0.2542, 0.1032], ["Ti", 0.4075, 0.3543, 0.7132], ["Ti", 0.6479, 0.8224, 0.6582], ["O", 0.211, 0.9221, 0.9109], ["Sn", 0.425, 0.7274, 0.4625], ["O", 0.2892, 0.6577, 0.5418], ["O", 0.5972, 0.6303, 0.6742], ["O", 0.0255, 0.4402, 0.9506], ["O", 0.3826, 0.23, 0.0385], ["O", 0.3972, 0.4377, 0.8407], ["O", 0.293, 0.2709, 0.256], ["Ti", 0.6594, 0.33, 0.8294], ["O", 0.576, 0.3758, 0.7012], ["Ti", 0.4108, 0.8987, 0.7999], ["O", 0.0167, 0.2993, 0.7561], ["O", 0.9936, 0.008, 0.8512]]}, "structure_after_r2scan": {"lattice_angstrom": [[11.926, -0.147, 0.216], [-0.147, 11.273, -0.161], [0.216, -0.161, 11.709]], "sites_fractional": [["O", 0.6288, 0.4343, 0.9149], ["O", 0.5393, 0.057, 0.4374], ["O", 0.7122, 0.4853, 0.5164], ["O", 0.0451, 0.0054, 0.3808], ["O", 0.9499, 0.7739, 0.2743], ["O", 0.1312, 0.555, 0.6496], ["Ti", 0.4388, 0.1611, 0.9096], ["Ti", 0.347, 0.2596, 0.4164], ["Ti", 0.8125, 0.4584, 0.22], ["O", 0.1627, 0.1907, 0.9414], ["Ti", 0.0816, 0.5275, 0.0639], ["O", 0.3375, 0.5063, 0.2959], ["O", 0.8223, 0.3686, 0.8398], ["Ti", 0.9039, 0.361, 0.6884], ["Ti", 0.0447, 0.6697, 0.3323], ["O", 0.7826, 0.2392, 0.676], ["Sn", 0.5109, 0.4742, 0.2936], ["O", 0.9178, 0.096, 0.2106], ["O", 0.5816, 0.2018, 0.8588], ["O", 0.7954, 0.3735, 0.0853], ["Sn", 0.8238, 0.6167, 0.51], ["Sn", 0.1702, 0.2328, 0.779], ["Ti", 0.5986, 0.0286, 0.2956], ["O", 0.3343, 0.5966, 0.9955], ["O", 0.9389, 0.5373, 0.1265], ["O", 0.3124, 0.7928, 0.1098], ["Ti", 0.0512, 0.0213, 0.2257], ["O", 0.1504, 0.087, 0.69], ["O", 0.6982, 0.9787, 0.6182], ["O", 0.7205, 0.9352, 0.2892], ["Sn", 0.8776, 0.6946, 0.769], ["O", 0.3547, 0.8938, 0.4262], ["O", 0.396, 0.9772, 0.6628], ["O", 0.4116, 0.7321, 0.2843], ["Ti", 0.2541, 0.4836, 0.588], ["O", 0.7886, 0.7463, 0.6336], ["Sn", 0.1872, 0.9458, 0.431], ["O", 0.9452, 0.3467, 0.5337], ["O", 0.4784, 0.9812, 0.2092], ["Sn", 0.1189, 0.7142, 0.5847], ["O", 0.9804, 0.6878, 0.493], ["O", 0.3515, 0.2037, 0.7925], ["O", 0.1445, 0.1223, 0.134], ["Ti", 0.8112, 0.1659, 0.2974], ["Ti", 0.7318, 0.711, 0.9817], ["Sn", 0.3315, 0.622, 0.1682], ["Sn", 0.4938, 0.5298, 0.957], ["O", 0.7491, 0.7169, 0.395], ["O", 0.7523, 0.7296, 0.1348], ["O", 0.5875, 0.6765, 0.9543], ["Ti", 0.0428, 0.9705, 0.7095], ["O", 0.4812, 0.3198, 0.3627], ["Ti", 0.8749, 0.4435, 0.9708], ["Ti", 0.9749, 0.3972, 0.3953], ["O", 0.5425, 0.8186, 0.5255], ["O", 0.0731, 0.3143, 0.3061], ["O", 0.1536, 0.7628, 0.3934], ["O", 0.5676, 0.8563, 0.7696], ["O", 0.4149, 0.22, 0.5645], ["O", 0.1566, 0.5978, 0.2085], ["O", 0.9292, 0.0219, 0.6301], ["O", 0.5129, 0.578, 0.4375], ["Ti", 0.5746, 0.5137, 0.5816], ["Sn", 0.1024, 0.0226, 0.9797], ["O", 0.8067, 0.1236, 0.4428], ["O", 0.8989, 0.5395, 0.3512], ["O", 0.113, 0.6555, 0.9787], ["O", 0.8828, 0.5389, 0.675], ["O", 0.0407, 0.9187, 0.1036], ["O", 0.1876, 0.4017, 0.1187], ["O", 0.6731, 0.4917, 0.258], ["Sn", 0.2506, 0.7525, 0.9509], ["Ti", 0.4148, 0.0559, 0.5315], ["O", 0.8504, 0.3276, 0.3048], ["O", 0.1512, 0.8885, 0.5902], ["O", 0.0993, 0.5129, 0.3995], ["O", 0.8373, 0.597, 0.9204], ["O", 0.2499, 0.3766, 0.459], ["O", 0.4328, 0.0036, 0.9149], ["O", 0.249, 0.3631, 0.6951], ["Ti", 0.1918, 0.4241, 0.2953], ["O", 0.287, 0.1014, 0.4468], ["O", 0.3516, 0.7564, 0.8139], ["Ti", 0.8005, 0.0926, 0.5954], ["O", 0.669, 0.1609, 0.2449], ["Ti", 0.7956, 0.7937, 0.2732], ["O", 0.0216, 0.7794, 0.7274], ["O", 0.2274, 0.9601, 0.2575], ["O", 0.409, 0.4732, 0.6126], ["O", 0.48, 0.5242, 0.1318], ["O", 0.792, 0.8069, 0.8744], ["Ti", 0.3581, 0.888, 0.2395], ["Ti", 0.2427, 0.2491, 0.1111], ["Ti", 0.4169, 0.3436, 0.7133], ["Ti", 0.6417, 0.8215, 0.6375], ["O", 0.2127, 0.9147, 0.9093], ["Sn", 0.4187, 0.7276, 0.4576], ["O", 0.288, 0.6566, 0.5441], ["O", 0.5924, 0.6421, 0.6583], ["O", 0.0244, 0.4226, 0.9557], ["O", 0.3793, 0.2298, 0.0413], ["O", 0.4149, 0.422, 0.8483], ["O", 0.2827, 0.2696, 0.2629], ["Ti", 0.6672, 0.3251, 0.807], ["O", 0.5783, 0.3752, 0.689], ["Ti", 0.4251, 0.898, 0.7924], ["O", 0.023, 0.3037, 0.7446], ["O", 0.9974, 0.0077, 0.8545]]}, "run_times": ["r²SCAN and HSE06 on the channel's crystal in our DFT code (8 atoms): 8 s on 16 vCPUs (Intel Xeon).", "melt and quench of the insulator on the channel with PET-MAD, 10 runs (279 atoms): 674 to 2,128 s each on 16 vCPUs (AMD EPYC, Intel Xeon).", "r²SCAN relaxation of the stack in our DFT code, 10 runs (375 atoms): 202 to 1,259 s each on 16 vCPUs (AMD EPYC, Intel Xeon).", "melt, quench and vibrations of the glass with PET-MAD, on its energy's gradient, 6 runs (108 atoms): 3,060 to 3,246 s each on 4 vCPUs (AMD EPYC).", "r²SCAN relaxation of the glass in our DFT code, 6 runs (108 atoms): 138 to 627 s each on 16 vCPUs (AMD EPYC, Intel Xeon).", "levels of the glass in our DFT code, once with HSE06 and twice with dielectric-dependent PBE0, 6 runs (108 atoms): 368 to 772 s each on 16 vCPUs (AMD EPYC, Intel Xeon)."]}